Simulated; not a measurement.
{"formula": "FeCoP", "space_group": "Pnma", "property": "surface energy and work function", "of": {"face": "(0 0 1)", "termination": "Fe, with P at 0.25 Å beneath it as cut"}, "method": {"name": "r²SCAN on a slab", "program": "dft", "known_error": "In our r²SCAN tests on four faces of Fe and Ni, work functions were 0.25 to 1.0 eV too low, and Fe's mean surface energy matched measurement; other magnets' are untested."}, "notes": ["The slab was started in the crystal's magnetic order, and no other was tried at the face.", "The surface stress is rough: in our test on one face of a metal, it went from 0.8 to 1.9 N/m with the mesh and the thickness.", "The moments are sizes, for each element's outermost atoms, however deep those lie. Each is within a sphere whose radius is about 0.4 of its atom's shortest bond, so a change in that bond at the face changes the value by that alone.", "The cut breaks 30.0 Fe–Co (2.67 to 2.68 Å), 20.0 Fe–P (2.52 Å) and 10.0 Co–P (2.13 Å) bonds per nm², for the two new faces together.", "The slab is bare and stoichiometric. A learned potential (PET-OMat) chose its cut and starting positions, from which r²SCAN relaxed it. A reconstruction may have been missed, and no other thickness was tried.", "The remaining notes are on the crystal's structure and ground state.", "r²SCAN can give a metal moments that are too large, or that the real one lacks, and can choose the wrong order."], "structure": {"cell": {"a": 5.761, "b": 3.473, "c": 6.454}, "sites": [["Fe", "4c", 0.035, 0.25, 0.1608], ["Co", "4c", 0.1389, 0.25, 0.5655], ["P", "4c", 0.2613, 0.25, 0.8775]], "relaxed_in": "r²SCAN", "starting_structure": "a calculated one from the Materials Project", "slab": {"atoms": 24, "thickness_A": 12.9, "surface_cell": {"a": 3.47, "b": 5.76, "gamma": 90.0}}}, "values": {"surface_energy_J_per_m2": 1.98, "work_function_eV": 4.48, "tensile_surface_stress_averaged_over_directions_N_per_m": 1.7, "outer_atoms_move_out_from_slab_middle_A": {"Fe": -0.06}, "moment_within_spheres_of_topmost_atoms_μB": {"Fe": 2.82}, "their_moment_within_spheres_in_the_crystal_μB": {"Fe": 2.15}}, "ground_state": {"method": "r²SCAN", "program": "dft", "energy_above_hull_meV_per_atom": 0, "magnetic_order": "ferromagnetic"}, "run_times": {"this_property": ["The learned potential PET-OMat, first guess at the structure, which DFT may not use (12 atoms): 8 s on 4 vCPUs (Intel Xeon).", "The learned potential PET-OMat, screening and relaxations of candidate slabs, 3 runs (at most 96 atoms): from 42 s (1 face) to 2.6 min (13 faces) on 16 vCPUs, summing to 4.4 min.", "r²SCAN relaxation in a fixed cell, 3 runs (spin-polarised, cell with vacuum): from 1.9 min (24 atoms, 77 k-points, 5 steps) to 2.4 min (60 atoms, 24 k-points, 9 steps) on 16 vCPUs, summing to 6.2 min.", "r²SCAN single point, 2 runs (spin-polarised): 68 s (12 atoms, 1,620 k-points) and 3.5 min (60 atoms, 54 k-points, cell with vacuum) on 16 vCPUs.", "r²SCAN single point, 4 runs (spin-polarised): from 4 s (12 atoms, 1,728 k-points) to 7 s (24 atoms, 160 k-points, cell with vacuum) on one H100 GPU, summing to 19 s.", "Together these used 4.0 vCPU-hours and 19 s of an H100.", "These runs were for 3 cuts of its faces together."]}}